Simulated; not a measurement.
{"formula": "EuIr2P2", "space_group": "P3_221", "property": "Bader charges", "method": {"name": "r²SCAN, with Bader's analysis of the density", "program": "our DFT code", "known_error": "In our tests on over 100 crystals, our DFT code's and VASP's mean charges of an element differed by 0.01 e in the median, and by about 0.3 e at most, in perchlorates, where our DFT code's match a calculation with all the electrons."}, "notes": ["Sites are numbered by element in the order of the structure's list, and are given only where an element's atoms differ by 0.05 e or more.", "A Bader charge is not an oxidation state: in a salt it's usually smaller, and in an alloy it also counts how the atoms share the space.", "Our own script averages the atoms' charges, and gives any maximum of the density on a bond between two like atoms of a non-metal or metalloid to those atoms.", "The values leave out spin–orbit coupling.", "The remaining notes are on the crystal's structure and ground state.", "r²SCAN can make the volume of a compound of divalent Eu 5% too small.", "r²SCAN puts europium's filled 4f states too high, so the real gap may be much wider than r²SCAN's.", "The ground state's band edges weren't searched for again with spin–orbit coupling, so its gap with that may be too wide. The ground state's two gaps alone don't show whether spin–orbit coupling has inverted the bands.", "With spin–orbit coupling a gap in r²SCAN is usually too narrow, unless the bands are inverted, so it needn't be nearer the real one than the gap without.", "r²SCAN can choose the wrong magnetic order, or give one to a crystal that really has none."], "structure": {"cell": {"a": 6.679, "c": 7.08}, "sites": [["Eu", "3a", 0.3964, 0, "2/3"], ["Ir", "3a", 0.8687, 0, "2/3"], ["Ir", "3b", 0.4882, 0, "1/6"], ["P", "6c", 0.1194, 0.7797, 0.0433]], "relaxed_in": "r²SCAN", "starting_structure": "a calculated one from the Materials Project"}, "values": {"mean_charges_e": {"Eu": 1.45, "Ir": -0.52, "P": -0.21}, "charges_of_unlike_sites_e": {"Ir1": -0.46, "Ir2": -0.57}, "mean_basin_volumes_Å3": {"Eu": 18.8, "Ir": 20.5, "P": 15.7}}, "ground_state": {"method": "r²SCAN", "program": "our DFT code", "energy_above_hull_meV_per_atom": 0, "magnetic_order": "antiferromagnetic"}, "run_times": {"this_property": ["Our DFT code, r²SCAN single point with Bader charges (30 atoms, 72 k-points, spin-polarised): 3.5 min on 16 vCPUs (AMD EPYC)."]}}